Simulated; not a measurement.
{"formula": "Ag2Cr2VS6", "space_group": "C2/m", "property": "magnetic ground state among collinear orders", "method": {"name": "r²SCAN", "program": "dft", "known_error": "On insulators without a U in our tests, it told rightly whether a magnet has a net moment or is an antiferromagnet in 124 of 135, missed measured ordered moments by 0.4 μB on average, and gave an order to 9 of 22 that really have none. Its competing phases and elements may have used any of our builds. Put on one zero, their energies agreed within 0.13 meV per atom in nine of ten, but about one magnetic run in fifty ended in another state."}, "notes": ["The moments are spins alone, and a site's is that within a sphere whose radius is about 0.4 of its atom's shortest bond.", "A label such as S1 counts that element's sites, in the structure's order."], "caution": "Some of these results are doubtful; see the notes after them.", "structure": {"cell": {"a": 14.239, "b": 10.538, "c": 5.892, "beta": 87.05}, "sites": [["Ag", "4g", 0, 0.1762, 0], ["Ag", "4h", 0, 0.3508, 0.5], ["Cr", "8j", 0.2478, 0.1585, 0.7515], ["V", "4i", 0.2445, 0, 0.2914], ["S", "4i", 0.1441, 0, 0.6049], ["S", "4i", 0.3367, 0, 0.9172], ["S", "8j", 0.1594, 0.1702, 0.1047], ["S", "8j", 0.1586, 0.3338, 0.5971]], "relaxed_in": "r²SCAN", "starting_structure": "a calculated one from the Alexandria database"}, "values": {"magnetic_order": "ferromagnetic", "kind_of_order_is_decided_in_this_method": false, "net_moment_μB_per_formula_unit": 7.0, "magnetisation_T": 0.37, "site_moments_μB": {"Cr": 2.65, "V": 1.24, "S1": -0.1, "S2": -0.09, "S4": -0.07, "S3": -0.08}, "list_of_orders": [{"order": "spins opposed in none of the Cr–Cr pairs at 3.35 Å, none of the Cr–V pairs at 3.37 Å, none of the Cr–Cr pairs at 3.50 Å and all of the Cr–V pairs at 7.34 Å", "energy_meV_per_magnetic_atom": -1.4}, {"order": "parallel spins", "energy_meV_per_magnetic_atom": 0}, {"order": "spins opposed in none of the Cr–Cr pairs at 3.35 Å, half of the Cr–V pairs at 3.37 Å, half of the Cr–Cr pairs at 3.50 Å and all of the Cr–V pairs at 7.34 Å", "energy_meV_per_magnetic_atom": 0.8}, {"order": "spins opposed in all of the Cr–Cr pairs at 3.35 Å, half of the Cr–V pairs at 3.37 Å, none of the Cr–Cr pairs at 3.50 Å and half of the Cr–V pairs at 7.34 Å", "energy_meV_per_magnetic_atom": 3.2}]}, "ground_state": {"method": "r²SCAN", "program": "dft", "energy_above_hull_meV_per_atom": 46}, "notes_on_the_results": {"notes": ["By their coarse meshes of k-points, the list's energies can be several meV off.", "The crystal's relaxation began in space group C2/m with 11 atoms in the primitive cell, and didn't keep that symmetry.", "The magnetic order is undecided, since an order that lay near or below parallel spins in rougher runs has no final run on this structure. The values are for the lowest that has one.", "This is the lowest state found from 29 collinear starts. The list's distances and energies, per Cr or V atom, are from rougher runs with fewer k-points, on one structure from earlier in the search, far from the final one. With the two compared states relaxed and with the full k-points, the best other state (spins opposed in none of the Cr–Cr pairs at 3.35 Å, half of Cr–V at 3.37 Å, half of Cr–Cr at 3.50 Å and all of Cr–V at 7.34 Å) lies 12.1 meV per Cr or V atom higher. The list leaves out further states, from +3.8 up.", "Parallel spins gain 17.7 meV per Cr or V atom by a distortion that changes the crystal's symmetry, to which an opposed order led.", "Another order, which lay 1.4 meV per Cr or V atom below parallel spins in the rougher runs, has no final run on this state's structure. So their lead may be smaller.", "Without a U, the gap in r²SCAN of a compound with moments on an open d shell can be several times too narrow."]}}